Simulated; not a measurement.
{"formula": "LuAgW2O8", "space_group": "C2/m", "property": "relaxed structure and formation energy", "method": {"name": "r²SCAN", "program": "our DFT code", "known_error": "On oxides and halides in our tests, it missed measured formation enthalpies by 0.07 eV per atom and volumes by 1% on average. Its competing phases and elements may have used any of our builds. Put on one zero, their energies agreed within 0.13 meV per atom in nine of ten, but about one magnetic run in fifty ended in another state."}, "notes": ["A learned potential took the relaxation's first steps, and DFT finished it. No distortion of lower symmetry was looked for, except any that an order of spins or orbitals brings, so the crystal may be unstable against one.", "The values with spin–orbit coupling rest on a further run, with no atom moved. All the others leave it out. In our tests on six compounds, our DFT code and VASP differed by 0.01 eV per atom on average in the coupling's effect on the formation energy.", "The hull is built from a list of measured and predicted phases of these elements, in the same method. Most of those were relaxed by a learned potential and then loosely by DFT, which in a few left the potential's cell as it was.", "In our tests the cohesive energies of 22 transition metals missed by 0.4 eV per atom on average, and a compound carries its elements' errors in proportion.", "A label such as W1 counts that element's sites, in the structure's order.", "The formation energy is relative to fcc Ag, hcp Lu (ferromagnetic in r²SCAN, unlike the real metal; the moments lower that metal by about 25 meV per Lu atom), bcc W and O₂ molecules.", "Our list of phases has no other structure of this formula, so none was compared.", "The relaxed crystal is itself among the listed phases, one from the Materials Project.", "r²SCAN puts Cu's and Ag's filled d levels too high, so such a compound's gap is typically 0.8 to 1.5 eV too narrow, and can close.", "With spin–orbit coupling a gap in r²SCAN is usually too narrow, so it needn't be nearer the real one than the gap without."], "values": {"formation_energy_eV_per_atom": -2.449, "energy_above_hull_meV_per_atom": 0, "cohesive_energy_eV_per_atom": 6.27, "band_gap_eV": 3.33, "gap_is_direct": true, "least_direct_gap_eV": 3.33, "density_g_per_cm3": 8.7, "volume_Å3_per_atom": 12.38, "magnetic_order": "none", "formation_energy_with_spin_orbit_eV_per_atom": -2.437, "band_gap_with_spin_orbit_eV": 3.22, "least_direct_gap_with_spin_orbit_eV": 3.22, "dimensions_of_bonding": 3, "is_polar": false, "nearest_neighbours_Å": {"W–O": 1.77, "Lu–O": 2.25, "Ag–O": 2.31}, "neighbours": {"Ag": "8 O at 2.31 to 2.91 Å [1 more O at 3.36 Å]", "Lu": "8 O at 2.25 to 2.47 Å [LuO₈ square antiprism]", "W1": "6 O (2 at 1.77, 2 at 1.90 and 2 at 2.21 Å) [WO₆ octahedron, uneven bonds, angles 72 to 106°]", "W2": "6 O at 1.78 to 2.14 Å [WO₆ octahedron, uneven bonds, angles 74 to 104°]", "O1": "1 W at 1.85 Å, 1 Ag at 2.31 Å and 2 Lu at 2.47 Å", "O2": "3 W (1 at 1.99 and 2 at 2.21 Å) and 1 Ag at 2.42 Å", "O3 and O4": "1 W at 1.77 to 1.78 Å, 1 Lu at 2.28 to 2.31 Å and 1 Ag at 2.66 to 2.72 Å", "O5": "2 W at 1.90 and 2.14 Å, 1 Lu at 2.25 Å and 1 Ag at 2.91 Å"}, "shortest_distances_of_other_pairs_Å": {"Ag–W": 3.13, "W–W": 3.23, "Ag–Ag": 3.39, "Lu–W": 3.43, "Ag–Lu": 3.64}, "lowest_mixture_of_other_formulas": [{"formula": "Ag2W2O7", "space_group": "P-1", "share_of_atoms": 0.458, "formation_energy_eV_per_atom": -1.746, "structure_is_from": "the Materials Project"}, {"formula": "Lu2W3O12", "space_group": "C2/c", "share_of_atoms": 0.354, "formation_energy_eV_per_atom": -2.831, "structure_is_from": "the Materials Project"}, {"formula": "Lu2WO6", "space_group": "P2/c", "share_of_atoms": 0.188, "formation_energy_eV_per_atom": -3.282, "structure_is_from": "the Materials Project"}], "energy_above_that_mixture_meV_per_atom": -31}, "structure": {"cell": {"a": 9.77, "b": 10.635, "c": 7.157, "beta": 126.96}, "sites": [["Ag", "4i", 0.181, 0, 0.5182], ["Lu", "4g", 0, 0.1938, 0], ["W", "4h", 0, 0.3326, 0.5], ["W", "4i", 0.293, 0, 0.0295], ["O", "4i", 0.0577, 0, 0.8673], ["O", "4i", 0.4774, 0, 0.6616], ["O", "8j", 0.0471, 0.2326, 0.3477], ["O", "8j", 0.1692, 0.3687, 0.088], ["O", "8j", 0.2277, 0.3744, 0.7545]], "relaxed_in": "r²SCAN", "before_relaxation": {"source": "a calculated one from the Materials Project", "space_group": "C2/m", "cell": {"a": 9.931, "b": 10.709, "c": 7.272, "beta": 126.66}, "sites": [["Ag", "4i", 0.1825, 0, 0.5199], ["Lu", "4g", 0, 0.1986, 0], ["W", "4h", 0, 0.334, 0.5], ["W", "4i", 0.2885, 0, 0.0329], ["O", "4i", 0.0534, 0, 0.8653], ["O", "4i", 0.4775, 0, 0.6576], ["O", "8j", 0.0456, 0.232, 0.3444], ["O", "8j", 0.1679, 0.3677, 0.0818], ["O", "8j", 0.2307, 0.3728, 0.7561]]}}, "notes_on_the_results": {"notes": ["Through its 8 O, Ag shares faces with 2 Lu, edges with 4 W, and corners with 2 Lu and 4 W. Through its 8 O, Lu shares faces with 2 Ag, edges with 1 Lu and 2 W, and corners with 2 Ag and 6 W. Through its 6 O, W1 shares edges with 2 Ag and 3 W, and corners with 2 Ag and 4 Lu. Through its 6 O, W2 shares edges with 2 Ag, 2 Lu and 2 W, and corners with 2 Ag and 2 Lu.", "No moments survive from a start with parallel spins.", "The band gap is direct, at a point near k = (0, 0.4, 0). The valence bands are as high at Γ, to within 0.01 eV. Here k is in the reciprocal axes of the conventional cell."]}, "run_times": {"relaxation_and_ground_state": ["The learned potential PET-MAD, first guess at the structure, which DFT may not use (24 atoms): 15 s on 4 vCPUs (AMD EPYC).", "Our DFT code, r²SCAN single point, 2 runs (24 atoms): 21 s (3×3×3 k-mesh) and 36 s (36 k-points, spin-polarised) on 4 vCPUs (Intel Xeon).", "Our DFT code, r²SCAN single point (24 atoms, 150 k-points): 21 s on 16 vCPUs (Intel Xeon).", "Our DFT code, r²SCAN relaxation (24 atoms, 36 k-points, 6 steps): 19 s on 16 vCPUs (Intel Xeon).", "Our DFT code, r²SCAN single point with band energies, 2 runs (24 atoms, 36 k-points): 16 s (bands at 32 k-points) and 20 s (bands at 83 k-points) on 16 vCPUs (Intel Xeon).", "Our DFT code, r²SCAN single point with band energies (24 atoms, 36 k-points, bands at 11 k-points): 29 s on 4 vCPUs (Intel Xeon).", "Our DFT code, r²SCAN+SOC single point with band energies, 2 runs (24 atoms, 3×3×3 k-mesh): 11 s (with a search for the band edges over many further k-points) and 23 s (bands at 11 k-points) on 16 vCPUs.", "Together these used 36 vCPU-minutes."]}}